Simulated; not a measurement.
{"formula": "Sc2O3", "space_group": "Ia-3", "property": "relaxed structure and ground state", "method": {"name": "revPBE", "program": "dft", "in_general": "The crystal is relaxed with density functional theory in a plane-wave PAW code, using revPBE, a GGA functional, with spin. DFT starts from a learned potential's guess (PET-MAD or PET-OMat) where that lies near the starting structure, and from the starting structure too where the guess goes far. A few collinear magnetic orders are tried wherever a moment survives, and the relaxation keeps the starting symmetry unless such an order lowers it. All this is at 0 K, for perfectly ordered crystals, without zero-point energy, spin–orbit coupling, a Hubbard U or long-range dispersion forces."}, "structure": {"cell": {"a": 9.956}, "sites": [["Sc", "8a", 0, 0, 0], ["Sc", "24d", 0.2862, 0, 0.25], ["O", "48e", 0.0955, 0.1413, 0.6313]], "relaxed_in": "revPBE", "starting_structure": "a measured one from the Crystallography Open Database", "before_relaxation": {"space_group": "Ia-3", "cell": {"a": 9.835}, "sites": [["Sc", "8a", 0, 0, 0], ["Sc", "24d", 0.2849, 0, 0.25], ["O", "48e", 0.0954, 0.1412, 0.6313]]}}, "values": {"volume_Å3_per_atom": 12.34, "density_g_per_cm3": 3.71, "formation_energy_eV_per_atom": -3.382, "band_gap_eV": 3.88, "least_direct_gap_eV": 3.88, "magnetic_order": "none"}, "measured": ["Measured at an unlisted temperature: a = 9.835 Å (Crystal Growth & Design, 2010; COD 4501808). The relaxed volume is 3.7% larger. In the measured cell, the relaxed fractional coordinates put every atom within 0.02 Å of its measured place."], "notes_on_the_results": {"notes": ["Relaxed Sc₂O₃: space group Ia-3, 40 atoms in the primitive cell, 12.34 Å³ per atom, 3.71 g/cm³", "Neighbours: Sc1 has 6 O at 2.14 Å [ScO₆ octahedron, angles 81 to 99°]. Sc2 has 6 O (2 at 2.11, 2 at 2.14 and 2 at 2.18 Å). O has 4 Sc (1 at 2.11, 2 at 2.14 and 1 at 2.18 Å). The shortest Sc–Sc distance is 3.27 Å.", "Formation energy: −3.382 eV per atom, from hcp Sc (space group P6_3/mmc, ferromagnetic in revPBE, unlike the real metal) and O₂ molecules.", "Magnetism: no moments survive from a start with parallel spins.", "Band gap (revPBE): 3.88 eV, direct, at Γ."]}, "run_times": {"this_calculation": ["The learned potential PET-MAD, first guess at the structure, which DFT may not use (40 atoms): 12 s on 4 vCPUs (AMD EPYC).", "revPBE single point, 2 runs (40 atoms): 10 s (5×5×5 k-mesh) and 15 s (3×3×3 k-mesh, spin-polarised) on 4 vCPUs (AMD EPYC).", "revPBE relaxation (40 atoms, 3×3×3 k-mesh, 6 steps): 34 s on 4 vCPUs (AMD EPYC).", "revPBE single point with band energies (40 atoms, 3×3×3 k-mesh, bands at 25 k-points): 8 s on 16 vCPUs (AMD EPYC).", "revPBE single point with band energies (40 atoms, 3×3×3 k-mesh, bands at 2 k-points): 7 s on 4 vCPUs (AMD EPYC).", "Together these used 7.3 vCPU-minutes."]}}